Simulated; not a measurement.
{"formula": "Nb2O2(Se2O5)(SeO3)2", "space_group": "Pc", "property": "point defect", "of": {"defect": "N on O's site", "site": ["O", "2a", 0.1828, 0.0144, 0.0538]}, "method": {"name": "HSE06 supercell at one k-point, with the atoms held where r²SCAN left them after a search in PBEsol, and corrected for its size", "program": "VASP 6.6.1, with our DFT code for the band gap and the permittivities, and pydefect 0.10.1 for the correction"}, "notes": ["Charges from +3 to −1 were calculated, in a supercell of 76 atoms whose images lie 10.1 Å apart. There, at one mean-value k-point, away from Γ, VASP relaxed 19 defect structures with PBEsol, and then, with r²SCAN, the best at each charge that the defect held. A relaxation stops, often at its first step in the second functional, once it is predicted to gain under 4 meV more in the first or 8 meV in the second, and that gain is counted. One that runs out of steps may have up to 50 meV left. The size correction (after Kumagai and Oba) uses a static permittivity of 12.0 to 19.3 by axis. Of three sites it is on the one that is lowest at a charge of −1, by 0.08 and 0.20 eV in PBEsol. Its other charges were started only there, and on another site its levels may differ. Of the 13 sites that O has, only three were calculated.", "Only the nearest neighbours are listed, so longer bonds may be left out.", "In such a compound of Nb, HSE06's gap may be too wide as well as too narrow, and the levels' depths err with it.", "The remaining notes are on the crystal's structure and ground state.", "The gap in r²SCAN is typically 20 to 30% too narrow, by our tests."], "caution": "Some of these results are doubtful; see the notes after them.", "values": {"host_band_gap_eV": 3.71, "stable_charges": null, "transition_levels": [{"charges": "+3/+2", "above_valence_band_eV": 0.74, "below_conduction_band_eV": 2.98}, {"charges": "+2/-1", "above_valence_band_eV": null, "below_conduction_band_eV": null}]}, "structure": {"cell": {"a": 11.461, "b": 6.724, "c": 7.59, "beta": 108.95}, "sites": [["Nb", "2a", 0, 0.0043, 0], ["Nb", "2a", 0.3496, 0.4932, 0.8893], ["Se", "2a", 0.0126, 0.4442, 0.7393], ["Se", "2a", 0.336, 0.0567, 0.1524], ["Se", "2a", 0.6613, 0.4824, 0.4333], ["Se", "2a", 0.6739, 0.0709, 0.7794], ["O", "2a", 0.0034, 0.0781, 0.2282], ["O", "2a", 0.011, 0.2871, 0.5592], ["O", "2a", 0.168, 0.4784, 0.8323], ["O", "2a", 0.1828, 0.0144, 0.0538], ["O", "2a", 0.3327, 0.2156, 0.3279], ["O", "2a", 0.3552, 0.4212, 0.6647], ["O", "2a", 0.3595, 0.2133, 0.9899], ["O", "2a", 0.5305, 0.4727, 0.5034], ["O", "2a", 0.5879, 0.0995, 0.3288], ["O", "2a", 0.6775, 0.246, 0.964], ["O", "2a", 0.7669, 0.4157, 0.626], ["O", "2a", 0.8205, 0.0212, 0.3891], ["O", "2a", 0.9921, 0.287, 0.9028]], "relaxed_in": "r²SCAN", "starting_structure": "a calculated one from the Materials Project"}, "ground_state": {"method": "r²SCAN", "program": "our DFT code", "energy_above_hull_meV_per_atom": 0, "magnetic_order": "none"}, "notes_on_the_results": {"notes": ["VASP then ran HSE06 on five of the defect's structures and on the perfect cell, with the atoms held. Those are the states that were stable in r²SCAN or might become so, and the hybrid hasn't tested any other charge. The valence-band top is the perfect cell's highest level, moved by r²SCAN's step from its k-point to the true top, and the gap of 3.7 eV is HSE06's by our DFT code.", "The study in r²SCAN has these doubts. The closed shell at a charge of +1 came out unstable beside a stable open one, from whose structure it wasn't started. So a lower form or spin of it may have been missed, and its energy and levels aren't settled. The hybrid ran only on its structures, so a level beside a charge of +1 isn't settled here either.", "As the Fermi level rises through the gap, the defect's charge seems to go from +3 to +2, then −1. (+3/+2) lies 0.74 eV above the valence-band top and 2.98 eV below the conduction-band bottom. (+2/−1) isn't settled, and came out 1.31 eV above the valence-band top and 2.40 eV below the conduction-band bottom. It takes more than one electron at once (negative U), and there the charge +1 lies 0.44 eV higher and 0 lies 0.27 eV higher.", "Counting from the valence-band top, the study from r²SCAN's energies, in the same gap, has (+3/+2) at 0.77 eV; (+2/−1) at 1.26 eV. Not all of that study's levels are settled.", "At a charge of −1, it has 1 Se at 1.69 Å and 1 Nb at 1.88 Å, where O had 1 Se at 1.69 Å and 1 Nb at 2.00 Å. At a charge of +2, with one unpaired electron and 92% of the atoms' spin on one N and one O, it has 1 O at 1.31 Å and 1 Nb at 2.12 Å, where O had 1 Se at 1.69 Å and 1 Nb at 2.00 Å (of which 1 Se is now 2.00 Å away), and lies 0.3 Å off the site, and one O atom has moved 1.2 Å towards the defect's site. At a charge of +3, it has 1 O at 1.20 Å, where O had 1 Se at 1.69 Å and 1 Nb at 2.00 Å (of which 1 Nb is now 2.22 Å away and 1 Se is now 2.38 Å away), and lies 0.5 Å off the site, and one O atom has moved 1.4 Å towards the defect's site.", "At a charge of +3, HSE06 leaves a force of 1.0 eV/Å, net of any in the perfect cell, on an atom, so that state might gain up to some tenths of an eV by relaxing."], "on_the_method": {"known_error": "Only two deep acceptors' levels were checked, which were 0.06 and 0.13 eV deeper than measured."}}, "run_times": {"this_property": ["Our DFT code, r²SCAN single point (38 atoms, 18 k-points): 18 s on 4 vCPUs (AMD EPYC).", "Our DFT code, HSE06 single point with band energies (38 atoms, 18 k-points, bands at 1 k-point): 8.9 min on 16 vCPUs (Intel Xeon).", "Our DFT code, r²SCAN single point with band energies (38 atoms, 36 k-points, bands at 4 k-points): 10 s on 16 vCPUs (AMD EPYC).", "Our DFT code, r²SCAN DFPT Γ-point phonons, permittivity and Born charges with their ground state (38 atoms, 24 k-points, further k-points of its own for the field's response): 11 s on one H100 GPU.", "pydefect, finite-size charge corrections, 24 runs: 2 to 5 s each on 4 vCPUs, summing to 66 s.", "Its runs, timed or not, include those on the perfect crystal, and the semilocal search for the defect's structures."]}}